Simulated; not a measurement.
{"molecule": "CrI", "what": "The cross section and rate for the ionisation of chromium monoiodide by electrons, with its polarisability, in the gas", "formula": "CrI", "about": "Each species is calculated as one molecule in vacuum, in its lowest form found. Molecules are chosen to fill series, and some have never been made.", "series": ["The ions of MI, in the gas", "The ions of CrX, in the gas", "The ions of CrIₙ, in the gas"], "method": {"structure": "The lowest form found of the neutral, a sextet, from starts that the learned potential OrbMol-v2 proposed. It was relaxed in ωB97X-D3(BJ), in PySCF.", "cross_section": "The binary-encounter-Bethe (BEB) model of Kim and Rudd (Phys. Rev. A 50, 3954), a formula with no fitted constant, on the binding and kinetic energies of Hartree–Fock orbitals from PySCF 2.15.1. Those are in def2-TZVP. The level with the largest share (80%) of the orbital that ωB97X-D3(BJ)'s ion lacks is moved to ωB97M-V's vertical ionisation energy, as is any that lies above that, and the others keep Hartree–Fock's energies, which are often too deep. The rates depend strongly on those levels, so they're rougher than the peak. It's the total over all the ions that a collision gives, but leaves out excitation followed by autoionisation. Orbitals of like energies are listed together. Atoms beyond Ne have that basis uncontracted, and SBKJC core potentials, after Huo and Kim (Chem. Phys. Lett. 319, 576). Ionisation from those cores is left out.", "on_G₀W₀'s_levels": "The same sum, on ωB97X-D3(BJ)'s orbitals in that basis, with their binding energies from PySCF's G₀W₀ (density-fitted, by analytic continuation), and with no level moved. Each estimates a band of the photoelectron spectrum, without spin–orbit coupling, though beyond about 20 eV a real band often breaks up into satellites. Levels that DFT puts deeper than 40 eV only keep DFT's energies, and are marked so. A level's make-up is Löwdin's, in the free atoms' orbitals. Each spin has levels of its own, which only roughly stand for the ion's multiplets.", "dipole_and_polarisability": "ωB97M-V without its VV10 term, in PySCF, with all electrons in x2c-TZVPPall and diffuse functions. The polarisability is the electronic part alone, from the dipole in small static fields."}, "checks_against_measurements": ["On 1 measured peak cross section of a transition metal's compound, BEB on Hartree–Fock's levels is off by 0.30 Å² (2.0%), but that is too few to judge. BEB on G₀W₀'s levels is off by 9.7%.", "The rates, and the cross sections away from the peak, aren't checked.", "On 23 measured first photoelectron bands of transition metals' compounds (mostly closed shells), G₀W₀ is off by a mean of 0.25 eV (2.6%) and at most 0.7 eV, which passes the limit of 5% that was set beforehand. Their deeper levels aren't checked.", "On 16 measured polarisabilities (of hydrides, halides, three metallocenes and OsO4), ωB97M-V is off by a mean of 0.31 Å³ (3.6%), which passes the limit of 6% that was set beforehand, as do its trends. It had no case like this one, so this counts as unchecked."], "vertical_ionisation_energy_eV": {"ωB97M-V": 7.97, "PBE0-D3(BJ)": 7.92, "r²SCAN-D4": 7.89, "B2GP-PLYP-D3(BJ)": 8.05, "CCSD(T)": 7.94}, "Hartree–Fock_orbitals_[binding_eV,kinetic_eV,electrons]": [[8.6, 24.3, 2, "moved to the ionisation energy"], [8.9, 12.4, 2], [9.0, 40.8, 1], [9.8, 14.6, 1], [11.1, 90.2, 1], [11.4, 134.0, 2], [11.8, 123.0, 2], [22.4, 10.8, 2], [51.6, 81.5, 3], [63.8, 82.6, 3], [87.5, 44.8, 1], [97.5, 45.1, 1]], "BEB_cross_section_Å²": {"8 eV": 0.00773, "10 eV": 0.953, "12 eV": 2.41, "15 eV": 4.42, "20 eV": 6.71, "30 eV": 9.08, "50 eV": 10.3, "70 eV": 10.1, "100 eV": 9.43, "200 eV": 7.21, "500 eV": 4.2, "1000 eV": 2.55}, "its_peak": {"eV": 54, "Å²": 10.3}, "BEB_rate_coefficient_for_Maxwellian_electrons_m³_per_s": {"kT = 2 eV": {"value": 1.1e-15, "with_the_methods'_highest_and_lowest_ionisation_energies": [1.1e-15, 1.2e-15]}, "kT = 3 eV": {"value": 6.3e-15, "with_the_methods'_highest_and_lowest_ionisation_energies": [6.2e-15, 6.5e-15]}, "kT = 5 eV": {"value": 2.9e-14, "with_the_methods'_highest_and_lowest_ionisation_energies": [2.8e-14, 2.9e-14]}, "kT = 10 eV": {"value": 1.1e-13, "with_the_methods'_highest_and_lowest_ionisation_energies": [1e-13, 1.1e-13]}}, "on_G₀W₀'s_levels": {"G₀W₀_levels_[binding_eV,kinetic_eV,electrons,make-up]": [[8.2, 67.0, 2, "64% I 5p, 34% Cr 3d"], [8.2, 84.6, 1, "58% Cr 3d, 29% Cr 4s"], [8.9, 13.0, 2, "97% I 5p"], [9.0, 135.8, 2, "99% Cr 3d"], [9.7, 15.9, 1, "88% I 5p"], [9.7, 81.6, 2, "64% Cr 3d, 35% I 5p"], [10.0, 38.2, 1, "71% I 5p, 23% Cr 3d"], [19.5, 11.0, 2, "94% I 5s"], [48.1, 81.5, 3, "100% Cr 3p", "DFT's"], [53.7, 82.8, 3, "100% Cr 3p", "DFT's"], [78.2, 44.7, 1, "100% Cr 3s", "DFT's"], [83.4, 45.2, 1, "100% Cr 3s", "DFT's"]], "BEB_cross_section_Å²": {"10 eV": 0.763, "12 eV": 2.27, "15 eV": 4.2, "20 eV": 6.46, "30 eV": 9.03, "50 eV": 10.5, "70 eV": 10.6, "100 eV": 10.0, "200 eV": 7.83, "500 eV": 4.64, "1000 eV": 2.83}, "its_peak": {"eV": 61, "Å²": 10.6}, "BEB_rate_coefficient_for_Maxwellian_electrons_m³_per_s": {"kT = 2 eV": 1e-15, "kT = 3 eV": 5.9e-15, "kT = 5 eV": 2.7e-14, "kT = 10 eV": 1e-13}, "agreement": "Its first level, at 8.16 eV, is within 1% of ωB97M-V's vertical ionisation energy without its spin–orbit shift. Its peak is 3% above that on Hartree–Fock's levels, and its rate at kT = 3 eV is 7% below theirs."}, "in_ωB97M-V": {"dipole_moment_D": 5.99, "mean_polarisability_Å³": 11.6}, "atoms_in_ωB97X-D3(BJ)_Å": "Cr 0.000 0.000 0.000; I -0.036 0.904 2.373", "notes_on_the_results": {"doubts": ["The spin–orbit shift, which is only rough for a transition metal's ions, is 0.22 eV for the vertical ionisation energy."]}, "run_times": ["ωB97X-D3(BJ) relaxations of a neutral species, with its vibrations, and its single points in four functionals and with spin–orbit coupling, and its ions at that structure, its Hartree–Fock orbitals and its dipole in small fields, in PySCF (2 atoms): 327 s on 4 vCPUs (AMD EPYC).", "ωB97X-D3(BJ) single points of a neutral and its cation, with the neutral's Hartree–Fock orbitals and G0W0 levels, in PySCF (2 atoms): 42 s on 4 vCPUs (AMD EPYC)."]}